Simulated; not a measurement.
{"formula": "Ca2PdPtSn4", "space_group": "Amm2", "property": "surface energy and work function", "of": {"face": "(1 0 0)", "terminations": ["Sn, with CaPt at 1.54 Å beneath it as cut", "Sn, with CaPd at 1.54 Å beneath it as cut"]}, "method": {"name": "r²SCAN on a slab", "program": "dft", "known_error": "In our r²SCAN tests, work functions were 0.2 eV too low on average and up to 0.7 (37 faces of 16 crystals), and five elements' mean surface energies within 21% of measurement; compounds' are untested."}, "notes": ["The surface stress is rough: in our test on one face of a metal, it went from 0.8 to 1.9 N/m with the mesh and the thickness.", "The cut breaks 16.2 Ca–Sn (3.22 to 3.23 Å), 12.1 Sn–Sn (3.26 to 3.34 Å), 4.0 Pd–Sn (2.80 Å) and 4.0 Pt–Sn (2.82 Å) bonds per nm², for the two new faces together.", "The slab's two sides differ, so its energy and stress are their means, and any pair of numbers is in the order of the terminations.", "The slab is bare and stoichiometric. A learned potential (PET-OMat) chose its cut and starting positions, from which r²SCAN relaxed it, with its middle held. A reconstruction may have been missed, and no other thickness was tried.", "The values leave out spin–orbit coupling."], "values": {"mean_surface_energy_J_per_m2": 0.77, "work_function_eV": [4.14, 4.19], "mean_tensile_surface_stress_averaged_over_directions_N_per_m": 1.6, "outer_atoms_move_out_from_slab_middle_A": [{"Sn": -0.16}, {"Sn": -0.17}]}, "structure": {"cell": {"a": 7.504, "b": 4.409, "c": 11.216}, "sites": [["Ca", "2a", 0, 0, 0], ["Ca", "2b", 0.5, 0, 0.1389], ["Pd", "2a", 0, 0, 0.2728], ["Pt", "2b", 0.5, 0, 0.866], ["Sn", "4c", 0.2052, 0, 0.7106], ["Sn", "4c", 0.2944, 0, 0.4258]], "relaxed_in": "r²SCAN", "starting_structure": "a calculated one from the Open Quantum Materials Database", "slab": {"atoms": 16, "thickness_A": 15.0, "surface_cell": {"a": 4.41, "b": 6.03, "gamma": 68.5}}}, "ground_state": {"method": "r²SCAN", "program": "dft", "energy_above_hull_meV_per_atom": 5, "magnetic_order": "none"}, "notes_on_the_results": {"notes": ["Another cut of this face gives 0.79 J/m², as the mean of its two sides.", "Another cut of this face gives 0.9 J/m²."]}, "run_times": {"this_property": ["The learned potential PET-OMat, first guess at the structure, which DFT may not use (8 atoms): 9 s on 4 vCPUs (AMD EPYC).", "The learned potential PET-OMat, screening and relaxations of candidate slabs, 3 runs (at most 112 atoms): from 32 s (1 face) to 3.5 min (14 faces) on 16 vCPUs, summing to 4.7 min.", "r²SCAN relaxation in a fixed cell, 5 runs (cell with vacuum): from 42 s (24 atoms, 45 k-points, 5 steps) to 1.7 min (32 atoms, 30 k-points, 5 steps) on 16 vCPUs, summing to 5.8 min.", "r²SCAN single point, 9 runs: from 21 s (8 atoms, 1,200 k-points) to 3.0 min (32 atoms, 63 k-points, cell with vacuum) on 16 vCPUs, summing to 11 min.", "Together these used 5.7 vCPU-hours.", "These runs were for 5 cuts of its faces together."]}}